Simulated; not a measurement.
{"formula": "MgZr3C", "space_group": "Pm-3m", "property": "relaxed structure and formation energy", "method": {"name": "r²SCAN", "program": "dft", "known_error": "On alloys and other crystals with few anions or none in our tests, it missed measured formation enthalpies by 0.05 eV per atom and volumes by 1.5% on average. Its competing phases and elements may have used any of our builds. Put on one zero, their energies agreed within 0.13 meV per atom in nine of ten, but about one magnetic run in fifty ended in another state."}, "notes": ["A learned potential took the relaxation's first steps, and DFT finished it. No distortion of lower symmetry was looked for, except any that an order of spins or orbitals brings, so the crystal may be unstable against one.", "The hull is built from a list of measured and predicted phases of these elements, in the same method. Most of those were relaxed by a learned potential and then loosely by DFT, which in a few left the potential's cell as it was.", "In our tests the cohesive energies of 22 transition metals missed by 0.4 eV per atom on average, and a compound carries its elements' errors in proportion.", "The states at the Fermi level are averaged over about 0.1 eV.", "The formation energy is relative to hcp Mg, ω-Zr (lower in r²SCAN than its usual form) and graphite.", "Our list of phases has no other structure of this formula, so none was compared."], "structure": {"cell": {"a": 4.597}, "sites": [["Mg", "1a", 0, 0, 0], ["Zr", "3c", 0, 0.5, 0.5], ["C", "1b", 0.5, 0.5, 0.5]], "relaxed_in": "r²SCAN", "before_relaxation": {"source": "a calculated one from the Open Quantum Materials Database", "space_group": "Pm-3m", "cell": {"a": 4.604}, "sites": [["Mg", "1a", 0, 0, 0], ["Zr", "3c", 0, 0.5, 0.5], ["C", "1b", 0.5, 0.5, 0.5]]}}, "values": {"formation_energy_eV_per_atom": -0.406, "energy_above_hull_meV_per_atom": 47, "cohesive_energy_eV_per_atom": 5.69, "band_gap_eV": 0.0, "states_at_fermi_level_per_eV_per_atom": 0.48, "unenhanced_sommerfeld_coefficient_mJ_per_K2_per_mol_of_atoms": 1.13, "density_g_per_cm3": 5.3, "volume_Å3_per_atom": 19.43, "magnetic_order": "none", "dimensions_of_bonding": 3, "is_polar": false, "nearest_neighbours_Å": {"Zr–C": 2.3, "Mg–Zr": 3.25}, "neighbours": {"Mg": "12 Zr at 3.25 Å [cuboctahedron]", "Zr": "2 C at 2.30 Å (180° apart), 4 Mg at 3.25 Å and 8 Zr at 3.25 Å", "C": "6 Zr at 2.30 Å [CZr₆ octahedron]"}, "lowest_mixture_of_other_formulas": [{"formula": "Zr2C", "space_group": "Fd-3m", "share_of_atoms": 0.6, "formation_energy_eV_per_atom": -0.741, "structure_is_by_analogy": true}, {"formula": "MgZr", "space_group": "P4/nmm", "share_of_atoms": 0.4, "formation_energy_eV_per_atom": -0.023, "structure_is_from": "OQMD"}], "energy_above_that_mixture_meV_per_atom": 47}, "notes_on_the_results": {"notes": ["No lower state came from starting with parallel spins."]}, "run_times": {"relaxation_and_ground_state": ["The learned potential PET-MAD, first guess at the structure, which DFT may not use (5 atoms): 10 s on 4 vCPUs (AMD EPYC).", "r²SCAN single point, 5 runs (5 atoms): from 7 s (500 k-points, light settings) to 12 s (500 k-points, spin-polarised, light settings) on 4 vCPUs (Intel Xeon), summing to 49 s.", "r²SCAN relaxation (5 atoms, 500 k-points, 4 steps): 10 s on 4 vCPUs (Intel Xeon).", "r²SCAN single point with band energies (5 atoms, 500 k-points, bands at 91 k-points): 15 s on 4 vCPUs (Intel Xeon).", "Together these used 5.6 vCPU-minutes."]}}